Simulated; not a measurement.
{"series": "Core levels after adsorption of the compounds M(NMe2)4 on bare TiN(100)", "what_changes": "the central atom M", "about": "These values are gathered from the members' own records, and the series may have further members that aren't given here. A pair of members is compared in the methods that have both. The methods disagree on it if two put it in opposite orders, each by more than any stated margin, and it's otherwise too close to tell if one is within that margin. Signs are counted likewise. A percentage is null where the mean size is within the margin. Agreement between methods doesn't show that they're right.", "quantities": [{"quantity": "shift of the named atom's line from the free molecule's, in eV", "methods_and_checks": ["Plane-wave PAW DFT in VASP 6.6.1, as the difference of total energies with and without a core hole, corrected on a surface for the hole's periodic images. Each functional takes the same structure, which r²SCAN+rVV10 in our DFT code relaxed, mostly from a learned potential's proposal. Each element's binding energies are tied to one measured line, so the functionals' agreement on their size shows little, and it's their changes between members that test them. The runs have a frozen core, and on our test molecules r²SCAN's 2p shifts of Al, Si, P and S were on average 6 to 7% larger than all-electron PySCF's, by up to 0.6 eV, and some metals' were off by as large a share or more. A small shift whose initial- and final-state parts nearly cancel can be off by a larger one. A member with unlike atoms of an element gives the sort that its note names. Unless the quantity names an element, that atom can be of another element from one member to the next, as the one that binds comes first. Outside metals each face has its own zero, its vacuum level, so a change of binding energy between faces includes that of their potentials, and spectra wouldn't show it as it stands. Members can differ in their site and coverage, and their own records have the known errors."], "members": [{"member": "Zr(NMe2)4", "note": "3d5/2 of Zr in Zr(NMe2)4, bonded to 4 N, and to N of the surface; counted from free Zr(NMe2)4's Zr bonded to 4 N; its sort is unchecked against measurements", "r²SCAN": -2.05, "RPBE": -2.08, "PBEsol": -1.78}, {"member": "Sn(NMe2)4", "note": "3d5/2 of Sn in Sn(NMe2)4, bonded to 4 N; counted from free Sn(NMe2)4's Sn bonded to 4 N; its sort is unchecked against measurements", "r²SCAN": -1.84, "RPBE": -1.94, "PBEsol": -1.75}, {"member": "Hf(NMe2)4", "note": "4f7/2 of Hf in Hf(NMe2)4, bonded to 4 N, and to N of the surface; counted from free Hf(NMe2)4's Hf bonded to 4 N; its sort is unchecked against measurements", "r²SCAN": -1.53, "RPBE": -1.59, "PBEsol": -1.36}], "agreement": {"margin": 0.1, "all methods": {"on_each_member's_sign": {"agree": 3, "disagree": 0}, "on_each_pair's_order": {"agree": 2, "disagree": 0, "too_close_to_tell": 1}}, "RPBE against r²SCAN": {"on_each_member's_sign": {"agree": 3, "disagree": 0}, "on_each_pair's_order": {"agree": 3, "disagree": 0}, "mean_difference": -0.0633, "mean_absolute_difference_as_percent_of_the_mean_size": 3.5, "mean_absolute_difference_in_changes_between_members_as_percent_of_their_mean_size": 13.5}, "PBEsol against r²SCAN": {"on_each_member's_sign": {"agree": 3, "disagree": 0}, "on_each_pair's_order": {"agree": 2, "disagree": 0, "too_close_to_tell": 1}, "mean_difference": 0.177, "mean_absolute_difference_as_percent_of_the_mean_size": 9.8, "mean_absolute_difference_in_changes_between_members_as_percent_of_their_mean_size": 34.6}}}, {"quantity": "N 1s binding energy from the Fermi level, in eV", "methods_and_checks": ["Plane-wave PAW DFT in VASP 6.6.1, as the difference of total energies with and without a core hole, corrected on a surface for the hole's periodic images. Each functional takes the same structure, which r²SCAN+rVV10 in our DFT code relaxed, mostly from a learned potential's proposal. Each element's binding energies are tied to one measured line, so the functionals' agreement on their size shows little, and it's their changes between members that test them. The runs have a frozen core, and on our test molecules r²SCAN's 2p shifts of Al, Si, P and S were on average 6 to 7% larger than all-electron PySCF's, by up to 0.6 eV, and some metals' were off by as large a share or more. A small shift whose initial- and final-state parts nearly cancel can be off by a larger one. A member with unlike atoms of an element gives the sort that its note names. Unless the quantity names an element, that atom can be of another element from one member to the next, as the one that binds comes first. Outside metals each face has its own zero, its vacuum level, so a change of binding energy between faces includes that of their potentials, and spectra wouldn't show it as it stands. Members can differ in their site and coverage, and their own records have the known errors."], "members": [{"member": "Zr(NMe2)4", "note": "1s of N in Zr(NMe2)4, bonded to 2 C and Zr, and to Ti of the surface; its own record has a doubt; its sort is unchecked against measurements. With a hole in every cell the work function is under 2 eV, so the species probably draws too many electrons.", "r²SCAN": 399.14, "RPBE": 399.07, "PBEsol": 399.16}, {"member": "Sn(NMe2)4", "note": "1s of N in Sn(NMe2)4, bonded to 2 C and Sn, and to Ti of the surface; its sort is unchecked against measurements", "r²SCAN": 399.72, "RPBE": 399.61, "PBEsol": 399.7}, {"member": "Hf(NMe2)4", "note": "1s of N in Hf(NMe2)4, bonded to 2 C and Hf, and to Ti of the surface; the mean of 2 at 399.21 and 1 at 399.54 in r²SCAN; its own record has a doubt; its sort is unchecked against measurements. With a hole in every cell the work function is under 2 eV, so the species probably draws too many electrons.", "r²SCAN": 399.32, "RPBE": 399.25, "PBEsol": 399.34}], "agreement": {"margin": 0.1, "all methods": {"on_each_member's_sign": {"agree": 3, "disagree": 0}, "on_each_pair's_order": {"agree": 3, "disagree": 0}}, "RPBE against r²SCAN": {"on_each_member's_sign": {"agree": 3, "disagree": 0}, "on_each_pair's_order": {"agree": 3, "disagree": 0}, "mean_difference": -0.0833, "mean_absolute_difference_as_percent_of_the_mean_size": 0.0, "mean_absolute_difference_in_changes_between_members_as_percent_of_their_mean_size": 6.9}, "PBEsol against r²SCAN": {"on_each_member's_sign": {"agree": 3, "disagree": 0}, "on_each_pair's_order": {"agree": 3, "disagree": 0}, "mean_difference": 0.00667, "mean_absolute_difference_as_percent_of_the_mean_size": 0.0, "mean_absolute_difference_in_changes_between_members_as_percent_of_their_mean_size": 6.9}}}, {"quantity": "C 1s binding energy from the Fermi level, in eV", "methods_and_checks": ["Plane-wave PAW DFT in VASP 6.6.1, as the difference of total energies with and without a core hole, corrected on a surface for the hole's periodic images. Each functional takes the same structure, which r²SCAN+rVV10 in our DFT code relaxed, mostly from a learned potential's proposal. Each element's binding energies are tied to one measured line, so the functionals' agreement on their size shows little, and it's their changes between members that test them. The runs have a frozen core, and on our test molecules r²SCAN's 2p shifts of Al, Si, P and S were on average 6 to 7% larger than all-electron PySCF's, by up to 0.6 eV, and some metals' were off by as large a share or more. A small shift whose initial- and final-state parts nearly cancel can be off by a larger one. A member with unlike atoms of an element gives the sort that its note names. Unless the quantity names an element, that atom can be of another element from one member to the next, as the one that binds comes first. Outside metals each face has its own zero, its vacuum level, so a change of binding energy between faces includes that of their potentials, and spectra wouldn't show it as it stands. Members can differ in their site and coverage, and their own records have the known errors."], "members": [{"member": "Zr(NMe2)4", "note": "1s of C in Zr(NMe2)4, bonded to 3 H and N; its own record has a doubt; its sort is unchecked against measurements. With a hole in every cell the work function is under 2 eV, so the species probably draws too many electrons.", "r²SCAN": 286.66, "RPBE": 286.54, "PBEsol": 286.45}, {"member": "Sn(NMe2)4", "note": "1s of C in Sn(NMe2)4, bonded to 3 H and N; its own record has a doubt; its sort is unchecked against measurements. With a hole in every cell the work function is under 2 eV, so the species probably draws too many electrons.", "r²SCAN": 286.74, "RPBE": 286.63, "PBEsol": 286.52}, {"member": "Hf(NMe2)4", "note": "1s of C in Hf(NMe2)4, bonded to 3 H and N; its own record has a doubt; its sort is unchecked against measurements. With a hole in every cell the work function is under 2 eV, so the species probably draws too many electrons.", "r²SCAN": 286.67, "RPBE": 286.55, "PBEsol": 286.44}], "agreement": {"margin": 0.1, "all methods": {"on_each_member's_sign": {"agree": 3, "disagree": 0}, "on_each_pair's_order": {"agree": 0, "disagree": 0, "too_close_to_tell": 3}}, "RPBE against r²SCAN": {"on_each_member's_sign": {"agree": 3, "disagree": 0}, "on_each_pair's_order": {"agree": 0, "disagree": 0, "too_close_to_tell": 3}, "mean_difference": -0.117, "mean_absolute_difference_as_percent_of_the_mean_size": 0.0, "mean_absolute_difference_in_changes_between_members_as_percent_of_their_mean_size": null}, "PBEsol against r²SCAN": {"on_each_member's_sign": {"agree": 3, "disagree": 0}, "on_each_pair's_order": {"agree": 0, "disagree": 0, "too_close_to_tell": 3}, "mean_difference": -0.22, "mean_absolute_difference_as_percent_of_the_mean_size": 0.1, "mean_absolute_difference_in_changes_between_members_as_percent_of_their_mean_size": null}}}, {"quantity": "shift from the substrate's own line, of a surface atom that the species has changed, in eV", "methods_and_checks": ["Plane-wave PAW DFT in VASP 6.6.1, as the difference of total energies with and without a core hole, corrected on a surface for the hole's periodic images. Each functional takes the same structure, which r²SCAN+rVV10 in our DFT code relaxed, mostly from a learned potential's proposal. Each element's binding energies are tied to one measured line, so the functionals' agreement on their size shows little, and it's their changes between members that test them. The runs have a frozen core, and on our test molecules r²SCAN's 2p shifts of Al, Si, P and S were on average 6 to 7% larger than all-electron PySCF's, by up to 0.6 eV, and some metals' were off by as large a share or more. A small shift whose initial- and final-state parts nearly cancel can be off by a larger one. A member with unlike atoms of an element gives the sort that its note names. Unless the quantity names an element, that atom can be of another element from one member to the next, as the one that binds comes first. Outside metals each face has its own zero, its vacuum level, so a change of binding energy between faces includes that of their potentials, and spectra wouldn't show it as it stands. Members can differ in their site and coverage, and their own records have the known errors."], "members": [{"member": "Zr(NMe2)4", "note": "2p3/2 of surface Ti bonded to 5 N, and to N of the species; the mean of 1 at -0.09 and 2 at 0.18 in r²SCAN; its sort is unchecked against measurements", "r²SCAN": 0.09, "RPBE": 0.06, "PBEsol": 0.06}, {"member": "Sn(NMe2)4", "note": "2p3/2 of surface Ti bonded to 5 N, and to N of the species; its sort is unchecked against measurements", "r²SCAN": 0.2, "RPBE": 0.16, "PBEsol": 0.17}, {"member": "Hf(NMe2)4", "note": "2p3/2 of surface Ti bonded to 5 N, and to N of the species; the mean of 1 at -0.10 and 2 at 0.19 in r²SCAN; its sort is unchecked against measurements", "r²SCAN": 0.09, "RPBE": 0.06, "PBEsol": 0.06}], "agreement": {"margin": 0.1, "all methods": {"on_each_member's_sign": {"agree": 1, "disagree": 0, "too_close_to_tell": 2}, "on_each_pair's_order": {"agree": 0, "disagree": 0, "too_close_to_tell": 3}}, "RPBE against r²SCAN": {"on_each_member's_sign": {"agree": 1, "disagree": 0, "too_close_to_tell": 2}, "on_each_pair's_order": {"agree": 0, "disagree": 0, "too_close_to_tell": 3}, "mean_difference": -0.0333, "mean_absolute_difference_as_percent_of_the_mean_size": 26.3, "mean_absolute_difference_in_changes_between_members_as_percent_of_their_mean_size": null}, "PBEsol against r²SCAN": {"on_each_member's_sign": {"agree": 1, "disagree": 0, "too_close_to_tell": 2}, "on_each_pair's_order": {"agree": 2, "disagree": 0, "too_close_to_tell": 1}, "mean_difference": -0.03, "mean_absolute_difference_as_percent_of_the_mean_size": 23.7, "mean_absolute_difference_in_changes_between_members_as_percent_of_their_mean_size": null}}}]}